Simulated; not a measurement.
{"title": "Selective deposition: a molecule's loss from a full layer of SiMe₃(NHSiMe₃) [hexamethyldisilazane] on bare TiN(100), by H₂ [hydrogen]", "notation": "A star marks what is bound to the surface. Where an atom or a bond is called the face's, it may be the layer's.", "scope": "Only a few sorts of loss were searched, and “the by-product” is whatever leaves the layer. The co-reactant has to react within the layer. Any that splits elsewhere on the metal and diffuses in is left out. No other isomer of what leaves was searched.", "series": [{"series": "Selective deposition: a molecule's loss from a layer of SiMe₃(NHSiMe₃) [hexamethyldisilazane] on each surface, by H₂ [hydrogen]", "what_changes": "the surface"}, {"series": "Selective deposition: a molecule's loss from a layer of each inhibitor on bare TiN(100), by H₂ [hydrogen]", "what_changes": "the inhibitor"}, {"series": "Selective deposition: a molecule's loss from a layer of SiMe₃(NHSiMe₃) [hexamethyldisilazane] on bare TiN(100), by each co-reactant", "what_changes": "the co-reactant"}], "method": {"slab": "The slab was cut from the bulk crystal, with 4 atomic layers. The lowest 2 are held at the bulk's places. Its pattern was then repeated in a wider cell. It carries a layer of Si₂C₆H₁₈N from SiMe₃(NHSiMe₃), held by N–Ti bonds (SiMe₃(NHSiMe₃) → Si₂C₆H₁₈N* + ½ H₂), with 3 in the cell, or 1.7 per nm². Learned potentials proposed that packing, and it's full by our own criterion. For each sort of loss up to three molecules were tried, from the half that the potential finds better held (or the nearest pairs, for a disulfide), and the easiest is given. A weaker one may go sooner, and the last ones later. For this record DFT relaxed all but the 80 held atoms of the slab's 241 (Ti₈₀Si₆C₁₈H₅₄N₈₃), in a periodic cell of 13.36 by 13.36 Å at 90° (1.78 nm²) that is 27.5 Å high.", "dft": "Plane-wave PAW DFT, with a cutoff of 510 eV (around which the plane waves fade out), a 2×2 mesh of k-points shifted from Γ by 0.5 and 0.5 of a step, Gaussian smearing of 0.2 eV and a dipole correction. Each gas is one molecule in a box, at the same cutoff. Structures were converged on r²SCAN+rVV10's own forces, to 0.03 eV/Å unless a doubt says otherwise, by our optimiser, in which a learned potential only chooses the next point. Each energy is then a single point with a search for lower electronic states, magnetic ones included. The values in optB88-vdW, rev-vdW-DF2 and RPBE are such single points on r²SCAN+rVV10's structures, and not those methods' own minima or saddles. RPBE has no dispersion term, so can put a state that dispersion binds, as it does a large adsorbed molecule, far too high.", "search_for_poses": "The bound state is the lowest unreacted one that the searches for reactions met, so only places near the reacting sites were tried.", "search_for_reactions": "The sorts of reaction were chosen by rule, from the molecule's groups and the face's sites. Each was searched with the potential PET-MAD (PET-MAD-S 1.6, learned from r²SCAN without spin), with D3(BJ) added, from many docked starts at a few sites of each kind, by climbing from half-made bonds and by driving them. DFT followed the likeliest paths of the likeliest sorts, going by their tops and by how firmly their products are held. A product is its own path's, and a lower one may lie at another site. A saddle has a negative curvature in DFT, and was followed down on both sides. No barrier was searched for between the gas, the bound state and a path's own start. A lower path, or another reaction altogether, may exist.", "warnings": "The optimiser's points go through the program's interface for dynamics, which can warn of a trajectory's energy whenever the search jumps to an unrelated structure. A real change of electronic state at a given structure shows against its single point, and is then listed as a doubt.", "states": "All of these are r²SCAN+rVV10's, unless a key names another method. An atom's number is its place in the cell, and a bonded neighbour is any atom within about 1.3 times the sum of the covalent radii, which at a saddle can be a mere contact. Energies count from the surface before the step, with any arriving gas far away. An imaginary wavenumber is from DFT's curvature along a direction that the optimiser's model gave, so its size is a lower limit. Where a molecule has no bound empty level, its LUMO is a state of its box. The dipole is the whole cell's, and is positive where its positive end is on top. Lists of vibrations hold the other atoms still, and so can give a smaller imaginary one. Positions are those of the molecule and the atoms that hold it, with the vacuum along +z."}, "known_errors": ["This method's transition states missed our check against measurements: r²SCAN+rVV10 put 18 of 19, mostly of small molecules on silicon and metals, lower against the gas than experiments do, and was off by 0.38 eV on average (76% of their mean size, or 3.7 decades in a rate at 250 °C), and rev-vdW-DF2 by 0.30 eV (59%). A second check judged r²SCAN+rVV10's mean errors by pass marks that we fixed beforehand. Its measurements are mostly of small molecules, and its desorptions mostly of weakly bound ones, near 200 K. The 55 free-energy barriers to desorption from metals were 22% off, mostly too high, which passes, but is no better than guessing one value for all (rev-vdW-DF2 was 30% off, mostly too low, and misses). Without Au and Ag r²SCAN+rVV10's error is 32%, which would miss. The 31 on bare oxides and graphite were 18% off, which passes (rev-vdW-DF2 was 29% off, and misses). The 20 prefactors of desorption were 1.5 decades off, mostly too high, which only just passes, but is no better than guessing one value for all. The 16 free-energy barriers to a first reaction on metals were 26% off, mostly too low, which misses (rev-vdW-DF2 was 26% off, mostly too low, and misses). The 14 free-energy barriers to a layer's decomposition on metals were 51% off, mostly too high, which misses, and is no better than guessing one value for all (rev-vdW-DF2 was 50% off, and misses). The worst was four times too high, in a perfect layer that left its fragments no free site, and 3 more layers gave no value. The 10 chances that a precursor reacts at a collision were 4.2 decades off, too high in 8, which misses, and is no better than guessing one value for all (rev-vdW-DF2 was 4.0 decades off, too high in 8, and misses). About half of those references are our estimates from the dose that saturates a face, whereas the calculation is for its best site. The 12 chances that H₂ or CH₄ reacts at a collision with a metal were 1.6 decades off, too high in 12, which passes (rev-vdW-DF2 was 1.0 decades off, too high in 10, and passes). The 43 full layers' densities were 27% off, which misses. On metals the outcome was right for 42 of 43 molecules that react on heating, and 18 of 27 that leave whole, which misses. Another 5 of its slowest cases hadn't ended. No rate was checked for a precursor of Mo, Ru or Hf, on a native oxide, or for any precursor on a layer.", "Outside the rates, energies are electronic ones, extrapolated to no smearing, with no zero-point, thermal or entropy terms and no spin–orbit coupling. They hold for this slab and coverage, and the slab's size wasn't varied for this case.", "The layer is one small, perfect patch, and its neighbours' rearranging adds noise to every energy. A molecule beside a gap, a step or an earlier loss may go much sooner. One that has made further bonds to the face or to its neighbours, which this layer leaves out, may go much later.", "These are calculated steps on ideal slabs, and no forecast of whether or where a film grows, even where the methods agree. A rule that we built on such steps called 22 of 50 published cases of selective deposition rightly (44%), where always saying “no selectivity” gets 25."], "binding": {"value": {"quantity": "adsorption energy, which is negative where it binds. With its sign turned it's the barrier to desorption, if none lies in the way of adsorption", "eV": {"r²SCAN+rVV10": -0.04, "optB88-vdW": -0.07, "rev-vdW-DF2": -0.05, "RPBE": 0.01}, "agreement": "The slab's 3 methods with dispersion agree on the sign, and span 0.03 eV, about a value near zero."}, "held_by": "no bond or hydrogen bond, going by distances", "shortest_distances_Å": {"its H to the face's H": 2.62}, "states": {"the surface alone": {"bonded_neighbours_Å": {"H164": "C162 1.09", "H217": "C216 1.10"}, "bader_charges_e": {"H164": -0.01, "H217": 0.01}, "work_function_eV": 3.1, "dipole_e_Å": -0.59}, "the free molecule": {"bonded_neighbours_Å": {"H242": "H243 0.74"}, "bader_charges_e": {"H242": 0.0}, "homo_lumo_gap_eV": {"r²SCAN+rVV10": 10.91}}, "the bound molecule": {"bonded_neighbours_Å": {"H164": "C162 1.09", "H217": "C216 1.09", "H242": "H243 0.74"}, "bader_charges_e": {"H164": 0.0, "H217": 0.01, "H242": -0.01, "sum over the atoms from the gas": 0.0}, "work_function_eV": 3.09, "dipole_e_Å": -0.59}}, "vibrations": {"method": "r²SCAN+rVV10, harmonic, with imaginary wavenumbers written as negative", "moving_atoms": "H2", "zero_point_energy_less_the_reactants_eV": 0.02, "wavenumbers_per_cm": [4413, 118, 98, 47, -53, -109]}, "positions_Å": "C162 4.02 0.58 17.38; H164 3.94 1.52 17.91; C216 4.52 5.74 15.12; H217 4.53 5.15 16.04; H242 4.64 4.12 18.45; H243 5.34 4.02 18.67"}, "reactions": [{"sort": "the group's replacement by the co-reactant", "equation": "C₆H₁₈NSi₂* + H₂ → SiMe₃(NHSiMe₃) + H*", "reacting_bonds": {"where_the_path's_search_began": "at a Ti atom bonded to six N, for the first molecule that was tried", "bonds_to_form": ["H243–N178"], "bonds_to_break": ["H242–H243"], "pairs_that_the_search_drew_together": ["H242–Ti122"], "bonds_free_to_break_or_stay": ["C166–Ti125", "C174–Ti134", "N178–Ti122"]}, "outcome": "One saddle was found on the path.", "values": [{"quantity": "barrier, from the bound molecule to the highest saddle", "eV": {"r²SCAN+rVV10": 0.49, "optB88-vdW": 0.54, "rev-vdW-DF2": 0.47, "RPBE": 0.51}, "agreement": "The slab's 3 methods with dispersion span 0.07 eV, or 14% of r²SCAN+rVV10's value."}, {"quantity": "energy of the highest saddle, from the reactants apart", "eV": {"r²SCAN+rVV10": 0.46, "optB88-vdW": 0.46, "rev-vdW-DF2": 0.42, "RPBE": 0.52}, "agreement": "The slab's 3 methods with dispersion agree on the sign, and span 0.04 eV, or 9% of r²SCAN+rVV10's value. RPBE, without dispersion, has the same sign as r²SCAN+rVV10."}, {"quantity": "reaction energy with all the products on the surface, from the reactants apart", "eV": {"r²SCAN+rVV10": -0.01, "optB88-vdW": -0.03, "rev-vdW-DF2": -0.04, "RPBE": -0.16}, "agreement": "The slab's 3 methods with dispersion agree on the sign, and span 0.03 eV."}, {"quantity": "reaction energy with the by-product in the gas, from the reactants apart", "eV": {"r²SCAN+rVV10": 1.52, "optB88-vdW": 1.64, "rev-vdW-DF2": 1.26, "RPBE": -1.66}, "agreement": "The slab's 3 methods with dispersion agree on the sign, and span 0.38 eV, or 25% of r²SCAN+rVV10's value. RPBE, without dispersion, has the opposite sign to r²SCAN+rVV10."}, {"quantity": "desorption energy of the by-product, which includes the surface's relaxation afterwards, with no barrier searched for", "eV": {"r²SCAN+rVV10": 1.53, "optB88-vdW": 1.67, "rev-vdW-DF2": 1.3, "RPBE": -1.51}, "agreement": "The slab's 3 methods with dispersion agree on the sign, and span 0.37 eV, or 24% of r²SCAN+rVV10's value. RPBE, without dispersion, has the opposite sign to r²SCAN+rVV10."}], "states": [{"state": "the path's start", "is": "a minimum", "energy_eV": 0.06, "lengths_Å": {"H243–N178": 2.5, "H242–H243": 0.76, "H242–Ti122": 3.66, "C166–Ti125": 2.72, "C174–Ti134": 2.68, "N178–Ti122": 2.07}}, {"state": "the saddle", "is": "a saddle", "energy_eV": 0.46, "lengths_Å": {"H243–N178": 1.42, "H242–H243": 0.97, "H242–Ti122": 3.19, "C166–Ti125": 2.74, "C174–Ti134": 2.67, "N178–Ti122": 2.33}, "angles_deg": {"H242–H243–N178": 174, "Ti122–N178–H243": 85}, "imaginary_wavenumber_per_cm": 927, "bonded_neighbours_Å": {"Ti122": "N157 2.10, N143 2.13, N151 2.13, N152 2.15, N102 2.17, N178 2.33", "Ti125": "N105 2.02, N143 2.09, N160 2.12, N148 2.12, N157 2.13", "Ti134": "N114 2.02, N152 2.11, N151 2.11, N146 2.13, N147 2.13, C174 2.67", "C166": "H169 1.09, H168 1.09, H167 1.10, Si161 1.86", "C174": "H180 1.09, H181 1.09, H179 1.10, Si175 1.87, Ti134 2.67", "N178": "Si175 1.75, Si161 1.76, Ti122 2.33", "H242": "H243 0.97, Ti138 1.95", "H243": "H242 0.97"}, "bader_charges_e": {"Ti122": 1.93, "Ti125": 1.86, "Ti134": 1.86, "C166": -0.77, "C174": -0.78, "N178": -2.12, "H242": -0.43, "H243": 0.33}, "work_function_eV": 3.11, "dipole_e_Å": -0.6, "other_bonds_since_the_reactants": "Ti138–H242 formed"}, {"state": "the path's end", "is": "a minimum", "energy_eV": -0.01, "lengths_Å": {"H243–N178": 1.03, "H242–H243": 1.94, "H242–Ti122": 3.48, "C166–Ti125": 2.84, "C174–Ti134": 2.75, "N178–Ti122": 2.81}, "bonded_neighbours_Å": {"Ti122": "N102 2.06, N157 2.10, N143 2.12, N151 2.12, N152 2.13", "Ti125": "N105 2.02, N143 2.10, N148 2.12, N160 2.12, N157 2.13", "Ti134": "N114 2.02, N151 2.10, N146 2.12, N152 2.12, N147 2.13", "C166": "H168 1.09, H169 1.09, H167 1.10, Si161 1.86", "C174": "H180 1.09, H181 1.09, H179 1.10, Si175 1.87", "N178": "H243 1.03, Si175 1.76, Si161 1.77", "H242": "Ti138 1.79", "H243": "N178 1.03"}, "bader_charges_e": {"Ti122": 1.87, "Ti125": 1.86, "Ti134": 1.85, "C166": -0.77, "C174": -0.78, "N178": -2.02, "H242": -0.55, "H243": 0.41}, "work_function_eV": 2.98, "dipole_e_Å": -0.48, "other_bonds_since_the_reactants": "Ti138–H242 formed"}, {"state": "the surface after the step", "is": "a minimum", "lengths_Å": {"H242–Ti122": 3.57}, "bonded_neighbours_Å": {"Ti122": "N102 1.99, N152 2.11, N157 2.11, N143 2.12, N151 2.12", "Ti125": "N105 1.98, N143 2.09, N148 2.12, N160 2.12, N157 2.12", "Ti134": "N114 1.99, N151 2.10, N146 2.11, N152 2.11, N147 2.12", "H242": "Ti138 1.76"}, "bader_charges_e": {"Ti122": 1.85, "Ti125": 1.85, "Ti134": 1.85, "H242": -0.53}, "work_function_eV": 3.21, "dipole_e_Å": -0.69, "other_bonds_since_the_reactants": "Ti138–H242 formed"}, {"state": "the leaving gas", "is": "a molecule of Si₂C₆H₁₉N", "lengths_Å": {"H243–N178": 1.01}, "bonded_neighbours_Å": {"C166": "H169 1.09, H168 1.09, H167 1.09, Si161 1.87", "C174": "H181 1.09, H180 1.09, H179 1.09, Si175 1.87", "N178": "H243 1.01, Si161 1.73, Si175 1.73", "H243": "N178 1.01"}, "bader_charges_e": {"C166": -0.73, "C174": -0.73, "N178": -1.99, "H243": 0.38}, "homo_lumo_gap_eV": {"r²SCAN+rVV10": 5.47}}], "vibrations_at_its_top": {"method": "r²SCAN+rVV10, harmonic, with imaginary wavenumbers written as negative", "moving_atoms": "C6H20NSi2", "zero_point_energy_less_the_reactants_eV": 0.09, "wavenumbers_per_cm": [3145, 3138, 3099, 3095, 3092, 3089, 3082, 3081, 3071, 3068, 3067, 3060, 3024, 3009, 3006, 2982, 2981, 2974, 1634, 1515, 1505, 1469, 1465, 1461, 1457, 1453, 1448, 1448, 1444, 1441, 1437, 1424, 1306, 1281, 1268, 1261, 1251, 1231, 1230, 954, 874, 871, 853, 840, 833, 814, 809, 766, 761, 745, 718, 710, 707, 701, 686, 676, 671, 659, 611, 603, 574, 406, 382, 335, 324, 310, 286, 277, 267, 244, 240, 228, 226, 220, 211, 201, 186, 157, 143, 139, 117, 108, 99, 87, 83, 40, -929]}, "positions_Å": {"the saddle": "N102 2.67 1.33 10.28; N105 4.01 -1.34 10.24; N114 1.34 4.01 10.24; Ti122 2.67 1.31 12.45; Ti125 4.02 -1.33 12.26; Ti134 1.32 4.00 12.26; Ti138 5.29 2.67 12.34; N143 4.69 0.65 12.35; N146 -0.69 4.68 12.35; N147 2.00 6.02 12.35; N148 6.03 -2.01 12.34; N151 0.66 2.00 12.38; N152 3.33 3.35 12.33; N157 2.00 -0.68 12.39; N160 3.34 -3.34 12.35; Si161 3.67 0.27 15.84; C162 2.55 -0.48 17.17; H163 2.59 -1.57 17.08; H164 2.92 -0.23 18.16; H165 1.49 -0.21 17.14; C166 4.30 -1.26 14.99; H167 3.49 -1.80 14.49; H168 4.67 -1.96 15.75; H169 5.15 -1.10 14.32; C170 5.12 1.08 16.72; H171 5.93 1.32 16.03; H172 5.52 0.42 17.50; H173 4.82 2.01 17.20; C174 1.26 3.96 14.93; Si175 1.63 2.25 15.60; C176 0.09 1.16 15.51; C177 2.01 2.70 17.39; N178 2.94 1.45 14.76; H179 2.11 4.35 14.35; H180 1.14 4.68 15.74; H181 0.33 4.02 14.36; H182 -0.36 0.98 16.49; H183 -0.69 1.58 14.88; H184 0.36 0.17 15.11; H185 1.11 3.14 17.82; H186 2.79 3.47 17.41; H187 2.33 1.89 18.06; H242 4.94 2.64 14.26; H243 4.10 2.22 14.46", "the surface after the step": "N102 2.67 1.34 10.24; N105 4.01 -1.34 10.24; N114 1.34 4.01 10.24; Ti122 2.67 1.34 12.23; Ti125 4.01 -1.32 12.23; Ti134 1.32 4.00 12.23; Ti138 5.31 2.65 12.43; N143 4.67 0.65 12.36; N146 -0.67 4.68 12.38; N147 2.00 6.00 12.36; N148 6.01 -2.00 12.38; N151 0.67 2.00 12.39; N152 3.33 3.33 12.36; N157 2.01 -0.66 12.38; N160 3.35 -3.33 12.36; H242 5.36 2.63 14.20"}}], "rates": {"about": "Rates are by transition-state theory, from each named method's energies on r²SCAN+rVV10's structures, with a value for each temperature. The spread is the range of the methods' logarithms. rev-vdW-DF2 and optB88-vdW are close kin, so their agreement shows little. Gases are ideal, with their translation, rigid rotation, symmetry number and spin. Calculated vibrations are r²SCAN+rVV10's harmonic ones, of the whole molecule and of the surface's light atoms that it engages. A small imaginary one counts as real, and any under 50 cm⁻¹ is raised to that. Every site is taken to cover 0.2 nm², to match the calculated one, to ignore its neighbours and to trap each molecule that strikes it while it's empty. Desorption follows from that by detailed balance. “At once” marks a constant over kT/h, about 10¹³ s⁻¹, where this theory fails and no spread is given. A reaction's rate is how fast an unreacted site is converted for good, if that were its only reaction. A layer's group that leaves as a molecule counts as lost only once it's in the gas. The rate includes the wait for a molecule, so it can't exceed the collisions, and methods that all reach that limit may still differ on the barrier. Tunnelling, other conformers and a weakly bound molecule's free gliding are left out, so the spread isn't the whole error. These are single steps on an ideal face, and not rates of growth.", "celsius": [150, 250, 350, 450], "gas_pressure_Pa": 10, "log10_collisions_with_a_site_per_second": [5.3, 5.2, 5.2, 5.1], "the_whole_molecule": {"vibrations": "calculated", "entropy_of_adsorption_J_per_mol_K_at_250_C_and_1_bar": -42, "desorption": {"log10_prefactor_per_second_at_250_C": 11.2, "log10_rate_constant_per_second": {"r²SCAN+rVV10": [11.8, 11.7, 11.6, 11.5], "rev-vdW-DF2": [11.6, 11.5, 11.5, 11.4], "optB88-vdW": [11.4, 11.4, 11.3, 11.3], "spread": [0.4, 0.3, 0.3, 0.2]}}, "log10_share_of_sites_taken_if_it_did_not_react": {"r²SCAN+rVV10": [-6.6, -6.5, -6.5, -6.4], "rev-vdW-DF2": [-6.3, -6.3, -6.3, -6.3], "optB88-vdW": [-6.1, -6.1, -6.1, -6.1], "spread": [0.5, 0.4, 0.4, 0.3]}}, "reactions": [{"equation": "C₆H₁₈NSi₂* + H₂ → SiMe₃(NHSiMe₃) + H*", "vibrations": "calculated", "over_its_transition_state_from_the_bound_molecule": {"log10_prefactor_per_second_at_250_C": 9.4, "arrhenius_activation_energy_eV_at_250_C": {"r²SCAN+rVV10": 0.46, "rev-vdW-DF2": 0.44, "optB88-vdW": 0.5}, "log10_rate_constant_per_second": {"r²SCAN+rVV10": [3.9, 5.0, 5.7, 6.2], "rev-vdW-DF2": [4.1, 5.2, 5.8, 6.3], "optB88-vdW": [3.4, 4.6, 5.3, 5.9], "spread": [0.7, 0.6, 0.5, 0.4]}}, "log10_reverse_rate_constant_per_second": {"r²SCAN+rVV10": [7.7, 8.6, 9.2, 9.6], "rev-vdW-DF2": [7.9, 8.7, 9.3, 9.7], "optB88-vdW": [7.5, 8.4, 9.0, 9.5], "spread": [0.4, 0.3, 0.3, 0.2]}, "desorption_of_its_by_product": {"log10_prefactor_per_second_at_250_C": 20.6, "arrhenius_activation_energy_eV_at_250_C": {"r²SCAN+rVV10": 1.43, "rev-vdW-DF2": 1.2, "optB88-vdW": 1.57}, "log10_rate_constant_per_second": {"r²SCAN+rVV10": [3.6, 6.9, 9.1, 10.7], "rev-vdW-DF2": [6.3, 9.1, 10.9, 12.2], "optB88-vdW": [2.0, 5.5, 8.0, 9.7], "spread": [4.3, 3.6, 2.9, 2.5]}}, "log10_chance_that_a_colliding_molecule_reacts_before_it_leaves": {"r²SCAN+rVV10": [-12.0, -8.5, -6.3, -5.4], "rev-vdW-DF2": [-9.0, -6.5, -5.7, -5.1], "optB88-vdW": [-13.5, -9.7, -7.1, -5.6], "spread": [4.5, 3.2, 1.4, 0.5]}, "log10_rate_per_site_per_second": {"r²SCAN+rVV10": [-6.8, -3.3, -1.1, -0.3], "rev-vdW-DF2": [-3.8, -1.3, -0.5, 0.0], "optB88-vdW": [-8.3, -4.4, -1.9, -0.5], "spread": [4.5, 3.1, 1.4, 0.5]}}]}, "run_times": ["r²SCAN+rVV10 relaxation, with the learned potential PET-MAD choosing the steps, 5 runs (215 to 243 atoms): 268 to 1,088 s each on 16 vCPUs (AMD EPYC, Intel Xeon).", "r²SCAN+rVV10 single point, with a search for lower electronic states, 8 runs (215 to 243 atoms): 982 to 4,574 s each on 16 vCPUs (AMD EPYC, Intel Xeon).", "r²SCAN+rVV10 relaxation of a molecule in the DFT code, with the learned potential PET-MAD choosing the steps, 2 runs (2 to 28 atoms): 15 to 130 s each on 8 vCPUs (AMD EPYC, Intel Xeon).", "r²SCAN+rVV10 single point of a molecule in the DFT code, with a search for lower electronic states, 2 runs (2 to 28 atoms): 15 to 113 s each on 8 vCPUs (AMD EPYC, Intel Xeon).", "search for the step's paths with the learned potential PET-MAD and D3(BJ) (243 atoms): 3,902 s on 32 vCPUs (Intel Xeon).", "r²SCAN+rVV10 search for saddles and their ends in the DFT code, with the learned potential PET-MAD choosing the steps (243 atoms): 5,160 s on 16 vCPUs (AMD EPYC).", "anneals by molecular dynamics, and relaxations with a learned potential, and not DFT (215 atoms): 54 s on one shared H100.", "rev-vdW-DF2 single point of a molecule in the DFT code, with a search for lower electronic states, 2 runs (2 to 28 atoms): 9 to 45 s each on 8 vCPUs (AMD EPYC).", "optB88-vdW single point of a molecule in the DFT code, with a search for lower electronic states, 2 runs (2 to 28 atoms): 10 to 44 s each on 8 vCPUs (AMD EPYC).", "RPBE single point of a molecule in the DFT code, with a search for lower electronic states, 2 runs (2 to 28 atoms): 5 to 32 s each on 8 vCPUs (AMD EPYC).", "rev-vdW-DF2 single point, with a search for lower electronic states (241 atoms): 392 s on 16 vCPUs (AMD EPYC).", "optB88-vdW single point, with a search for lower electronic states (241 atoms): 435 s on 16 vCPUs (AMD EPYC).", "RPBE single point, with a search for lower electronic states (241 atoms): 444 s on 16 vCPUs (AMD EPYC).", "rev-vdW-DF2 single points on 4 structures in the DFT code, with a search for lower electronic states (243 atoms): 1,219 s on 16 vCPUs (AMD EPYC).", "optB88-vdW single points on 4 structures in the DFT code, with a search for lower electronic states (243 atoms): 2,512 s on 16 vCPUs (Intel Xeon).", "RPBE single points on 4 structures in the DFT code, with a search for lower electronic states (243 atoms): 4,718 s on 16 vCPUs (Intel Xeon).", "r²SCAN+rVV10 force constants by finite differences in the DFT code, 10 runs (215 to 243 atoms): 386 to 9,832 s each on 16 vCPUs (AMD EPYC, Intel Xeon).", "r²SCAN+rVV10 force constants by finite differences in the DFT code, 2 runs (2 to 28 atoms): 29 to 4,388 s each on 8 vCPUs (AMD EPYC, Intel Xeon)."]}